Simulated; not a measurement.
{"series": "Exchange of hydroxide, oxide or water for C₆H₆O₃, to give M(IV) with 1 × maltolate, at a net charge of −1", "what_changes": "the element M", "about": "These values are gathered from the members' own records, and the series may have further members that aren't given here. A pair of members is compared in the methods that have both. The methods disagree on it if two put it in opposite orders, each by more than any stated margin, and it's otherwise too close to tell if one is within that margin. Signs are counted likewise. A percentage is null where the mean size is within the margin. Agreement between methods doesn't show that they're right.", "quantities": [{"quantity": "log₁₀ K of exchange, with 12 outer waters", "methods_and_checks": ["Single points in def2-TZVPD and SMD water, with any CCSD(T) in a local approximation (DLPNO) and near its basis limit, on B3LYP-D4's structures and vibrations of the lowest forms that a learned potential proposed, at 25 °C. Any CCSD(T) has ωB97M-V's outer waters. All methods share their arrangements, which scatter by about 6 kJ/mol a solute, so small differences between members may be chance. We found too few measured constants of this sort to check it. As a rough guide, this is the check of our binding constants. Against 553 binding constants that were measured, or follow from measured constants, ωB97M-V's values with 12 outer waters were 2.5 powers of ten off on average (50% of their mean size), with a mean error of +1.8."], "members": [{"member": "Si", "note": "[SiO(OH)₃]⁻ + C₆H₆O₃ ⇌ [Si(C₆H₅O₃)(OH)₄]⁻.", "ωB97M-V": -2.6, "PBE0-D3(BJ)": -5.0, "r²SCAN-D4": -4.8, "CCSD(T)": -2.7}, {"member": "Ge", "note": "[Ge(OH)₅]⁻ + C₆H₆O₃ ⇌ [Ge(C₆H₅O₃)(OH)₄]⁻ + H₂O.", "ωB97M-V": 8.9, "PBE0-D3(BJ)": 8.2, "r²SCAN-D4": 9.2, "CCSD(T)": 7.6}], "agreement": {"margin": 0.5, "all methods": {"on_each_member's_sign": {"agree": 2, "disagree": 0}, "on_each_pair's_order": {"agree": 1, "disagree": 0}}, "PBE0-D3(BJ) against ωB97M-V": {"on_each_member's_sign": {"agree": 2, "disagree": 0}, "on_each_pair's_order": {"agree": 1, "disagree": 0}, "mean_difference": -1.55, "mean_absolute_difference_as_percent_of_the_mean_size": 27.0, "mean_absolute_difference_in_changes_between_members_as_percent_of_their_mean_size": 14.8}, "r²SCAN-D4 against ωB97M-V": {"on_each_member's_sign": {"agree": 2, "disagree": 0}, "on_each_pair's_order": {"agree": 1, "disagree": 0}, "mean_difference": -0.95, "mean_absolute_difference_as_percent_of_the_mean_size": 21.7, "mean_absolute_difference_in_changes_between_members_as_percent_of_their_mean_size": 21.7}, "CCSD(T) against ωB97M-V": {"on_each_member's_sign": {"agree": 2, "disagree": 0}, "on_each_pair's_order": {"agree": 1, "disagree": 0}, "mean_difference": -0.7, "mean_absolute_difference_as_percent_of_the_mean_size": 12.2, "mean_absolute_difference_in_changes_between_members_as_percent_of_their_mean_size": 10.4}}}, {"quantity": "log₁₀ K of exchange, with no outer waters", "methods_and_checks": ["Single points in def2-TZVPD and SMD water, with any CCSD(T) in a local approximation (DLPNO) and near its basis limit, on B3LYP-D4's structures and vibrations of the lowest forms that a learned potential proposed, at 25 °C. Each species' form was chosen by ωB97M-V, allowing for outer waters, and so needn't be its lowest without them, or in another method. We found too few measured constants of this sort to check it. As a rough guide, this is the check of our binding constants. Against 553 binding constants that were measured, or follow from measured constants, ωB97M-V's values with no outer waters were 9.3 powers of ten off on average (185% of their mean size), with a mean error of +9.3."], "members": [{"member": "Si", "note": "[SiO(OH)₃]⁻ + C₆H₆O₃ ⇌ [Si(C₆H₅O₃)(OH)₄]⁻.", "ωB97M-V": -1.9, "PBE0-D3(BJ)": -2.4, "r²SCAN-D4": -1.4, "LC-ωPBE-D3(BJ)": -2.4, "CCSD(T)": -2.0}, {"member": "Ge", "note": "[Ge(OH)₅]⁻ + C₆H₆O₃ ⇌ [Ge(C₆H₅O₃)(OH)₄]⁻ + H₂O.", "ωB97M-V": 2.7, "PBE0-D3(BJ)": 2.2, "r²SCAN-D4": 3.6, "LC-ωPBE-D3(BJ)": 1.9, "CCSD(T)": 1.4}], "agreement": {"margin": 0.5, "all methods": {"on_each_member's_sign": {"agree": 2, "disagree": 0}, "on_each_pair's_order": {"agree": 1, "disagree": 0}}, "PBE0-D3(BJ) against ωB97M-V": {"on_each_member's_sign": {"agree": 2, "disagree": 0}, "on_each_pair's_order": {"agree": 1, "disagree": 0}, "mean_difference": -0.5, "mean_absolute_difference_as_percent_of_the_mean_size": 21.7, "mean_absolute_difference_in_changes_between_members_as_percent_of_their_mean_size": 0.0}, "r²SCAN-D4 against ωB97M-V": {"on_each_member's_sign": {"agree": 2, "disagree": 0}, "on_each_pair's_order": {"agree": 1, "disagree": 0}, "mean_difference": 0.7, "mean_absolute_difference_as_percent_of_the_mean_size": 30.4, "mean_absolute_difference_in_changes_between_members_as_percent_of_their_mean_size": 8.7}, "LC-ωPBE-D3(BJ) against ωB97M-V": {"on_each_member's_sign": {"agree": 2, "disagree": 0}, "on_each_pair's_order": {"agree": 1, "disagree": 0}, "mean_difference": -0.65, "mean_absolute_difference_as_percent_of_the_mean_size": 28.3, "mean_absolute_difference_in_changes_between_members_as_percent_of_their_mean_size": 6.5}, "CCSD(T) against ωB97M-V": {"on_each_member's_sign": {"agree": 2, "disagree": 0}, "on_each_pair's_order": {"agree": 1, "disagree": 0}, "mean_difference": -0.7, "mean_absolute_difference_as_percent_of_the_mean_size": 30.4, "mean_absolute_difference_in_changes_between_members_as_percent_of_their_mean_size": 26.1}}}, {"quantity": "the product's shortest bond from the centre to that ligand, in Å", "methods_and_checks": ["B3LYP-D4 in C-PCM water, with no outer waters. Each species' form was chosen by ωB97M-V, allowing for outer waters, and so needn't be its lowest without them, or in another method."], "members": [{"member": "Si", "note": "In [Si(C₆H₅O₃)(OH)₄]⁻.", "B3LYP-D4": 1.832}, {"member": "Ge", "note": "In [Ge(C₆H₅O₃)(OH)₄]⁻.", "B3LYP-D4": 1.993}]}]}